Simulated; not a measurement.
{"formula": "NpPuO4", "space_group": "R-3m", "property": "band gap", "method": {"name": "HSE06, without phonons or spin–orbit coupling", "program": "dft", "known_error": "In our tests on four magnetic dioxides of actinides, HSE06 missed the measured gap by 0.3 eV on average."}, "notes": ["The least direct gap is taken within one spin.", "HSE06's band edges were sought on its k-mesh, at points where the ground state's bands lie at or near their edges, and where its own levels pointed to a narrower gap. So a place that symmetry doesn't fix is usually taken from those bands, and is only rough.", "HSE06 with spin–orbit coupling isn't set up here for magnets.", "Spin–orbit coupling, which is left out, splits a partly filled f shell, and may change this gap markedly.", "Coordinates of k are in the reciprocal axes of the conventional cell.", "The remaining notes are on the crystal's structure and ground state.", "A partly filled 5f shell has several states in r²SCAN, and a calculation can end in one that is up to 0.1 eV per atom above the lowest, with another gap and another ranking of the magnetic orders.", "The ground state's moments on neptunium and plutonium are the spins alone, without the orbital moments that spin–orbit coupling brings. The real moments on neptunium and plutonium, and their order, may be quite different, or they may vanish.", "r²SCAN puts the filled 5f levels of neptunium and plutonium too high and the empty ones too low, so the real gap may be much wider than r²SCAN's, as it was by 1.5 to 2 eV in our tests of three dioxides.", "r²SCAN can choose the wrong magnetic order, or give one to a crystal that really has none."], "caution": "Some of these results are doubtful; see the notes after them.", "values": {"band_gap_eV": 2.31, "gap_type": "between opposite spins", "valence_top_at": "zone-boundary point k = (0, 0.5, 1)", "conduction_bottom_at": "near k = (0.3, 0.3, 1.45)", "least_direct_gap_eV": 2.88, "least_direct_gap_at": "zone-boundary point k = (0, 0.5, 1)", "band_gap_with_spin_orbit_eV": null}, "structure": {"cell": {"a": 3.802, "c": 19.002}, "sites": [["Np", "3a", 0, 0, 0], ["Pu", "3b", 0, 0, 0.5], ["O", "6c", 0, 0, 0.1263], ["O", "6c", 0, 0, 0.3746]], "relaxed_in": "r²SCAN", "starting_structure": "a calculated one from the Alexandria database"}, "ground_state": {"method": "r²SCAN", "program": "dft", "energy_above_hull_meV_per_atom": 0, "band_gap_eV": 0.73, "magnetic_order": "ferrimagnetic"}, "notes_on_the_results": {"notes": ["The valence top is in the minority spin, and the conduction bottom in the other.", "HSE06's state is the lower of two that were found with the d or f orbitals filled differently, by 2 meV per atom."]}, "run_times": {"this_property": ["HSE06 single point with band energies, 2 runs (6 atoms, 108 k-points, bands at 4 k-points, spin-polarised): 57 s to 1.9 min each on 16 vCPUs (Intel Xeon).", "PBEsol+U single point, 2 runs (6 atoms, 32 k-points, spin-polarised): 6 to 37 s each on 4 vCPUs (Intel Xeon).", "PBEsol+U search for the lowest filling of the orbitals (6 atoms, 32 k-points, spin-polarised, light settings): 34 s on 4 vCPUs (Intel Xeon).", "Together these used 50 vCPU-minutes."]}}